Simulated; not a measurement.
{"material": "Cr on O-terminated diamond(111)", "family": "contacts to diamond", "design": {"semiconductor": "diamond", "face": "(111)", "contact": "Cr", "termination": "O"}, "name": "Cr on O-terminated diamond(111)", "semiconductor": "diamond", "semiconductor_face": "(111)", "contact": "Cr", "contact_structure": "bcc", "contact_space_group": "Im-3m", "spin": "none, so any magnetic order is left out", "terminating_element": "O", "segregated_element": null, "method": "Periodic cells of alternating semiconductor and contact, each with two interfaces and its own orientation of the contact, which takes the strain. The learned potential PET-MAD chose each cell's endings and arrangement. Our DFT code then relaxed all but the semiconductor's middle in r²SCAN (PAW, 480 eV). A barrier joins r²SCAN's Fermi level to the bulk's HSE06 band edges through the electrostatic potential in that middle, with spin–orbit coupling in the valence edge. It and the interface energy are means of the cell's two interfaces. The interface energy is against the bulk semiconductor and the strained contact, whose strain energy is the learned potential's, at the chemical potentials given, which are in the middle of any range that is left free, and against the pure element for any added atoms. That with no reservoir has each cell at the potentials that favour it least, of those that the two crystals allow. A relaxation has settled once its forces are under 0.12 eV/Å and the next step promises under 0.03 eV, or once they are under 0.35 eV/Å and two steps have gained under 0.03 eV.", "check_against_measurements": {"summary": "This method failed its comparison with measurements on such contacts. Against published hole barriers of 38 contacts on bare or terminated diamond, it was 0.62 eV off (root mean square), and 0.31 eV too high on average. The difference between two contacts or terminations was 0.66 eV off, which ties with the 0.67 eV of predicting none. Compounds and interface energies are unchecked. That comparison came before terminated faces were made to keep their order, and a rerun of most of those cases was no better. The calculated gap is 5.30 eV, against a measured 5.47 (as quoted by Baumann and Nemanich, Journal of Applied Physics 83, 2072, 1998). So these values are this method's, and aren't known to be a real contact's.", "properties": {}}, "notes": ["with one cell, the barrier is that of the arrangement found, and another search could give a different one", "the interface energy includes the added atoms' binding, against their own gas or crystal, so it can be negative", "every interface is clean and at 0 K; the search lets the outer 3 to 4 Å of each crystal mix, which for a reactive metal can take up most or all of the contact, as that may be only 11 Å thick", "the search is short and can miss the lowest arrangement, and the barriers have no image lowering or band bending", "the k-mesh is shifted to leave out the zone's centre, so states at a band's very edge aren't sampled; a negative barrier means that the Fermi level lies in the band, and its size is rough", "VASP supplied the band edges' small steps from the k-mesh to the true extrema, and the spin–orbit shift", "each face has one terminating atom for each of its outer atoms, and the search favoured arrangements that keep that layer on it under the contact"], "electron_barrier_eV": 1.58, "hole_barrier_eV": 3.71, "hse06_band_gap_eV": 5.3, "interface_energy_J_per_m2": -4.47, "interface_energy_with_no_reservoir_J_per_m2": -4.47, "values_are": "means over the cells", "cells_without_a_result": 0, "barrier_standard_error_eV": 0.52, "barrier_standard_error_is": "from the 0.52 eV by which such a contact's cells usually scatter", "chemical_potentials_against_the_elements_eV": {"C": 0.0, "Cr": 0.0}, "cells": [{"contact_face": "(110)", "contact_strains_percent": [3.1, -6.0], "area_angstrom2": 54.9, "formula": "C200Cr70O20", "electron_barrier_eV": 1.58, "hole_barrier_eV": 3.71, "interface_energy_J_per_m2": -4.47, "k_mesh": [6, 4, 1], "largest_force_eV_per_angstrom": 0.176, "relaxation_settled": true, "thickest_mixed_layer_angstrom": 0.0, "contact_atoms": 70, "contact_atoms_over_3.6_angstrom_from_the_semiconductors": 50, "structure_from_the_learned_potential": {"lattice_angstrom": [[-5.035, 0.0, 0.0], [-1.259, -10.902, 0.0], [-0.933, -4.153, 36.635]], "species": ["Cr", "Cr", "Cr", "Cr", "Cr", "Cr", "Cr", "Cr", "Cr", "Cr", "Cr", "Cr", "Cr", "Cr", "Cr", "Cr", "Cr", "Cr", "Cr", "Cr", "O", "O", "O", "O", "O", "O", "O", "O", "O", "O", "C", "C", "C", "C", "C", "C", "C", "C", "C", "C", "C", "C", "C", "C", "C", "C", "C", "C", "C", "C", "C", "C", "C", "C", "C", "C", "C", "C", "C", "C", "C", "C", "C", "C", "C", "C", "C", "C", "C", "C", "C", "C", "C", "C", "C", "C", "C", "C", "C", "C", "C", "C", "C", "C", "C", "C", "C", "C", "C", "C", "C", "C", "C", "C", "C", "C", "C", "C", "C", "C", "C", "C", "C", "C", "C", "C", "C", "C", "C", "C", "C", "C", "C", "C", "C", "C", "C", "C", "C", "C", "C", "C", "C", "C", "C", "C", "C", "C", "C", "C", "C", "C", "C", "C", "C", "C", "C", "C", "C", "C", "C", "C", "C", "C", "C", "C", "C", "C", "C", "C", "C", "C", "C", "C", "C", "C", "C", "C", "C", "C", "C", "C", "C", "C", "C", "C", "C", "C", "C", "C", "C", "C", "C", "C", "C", "C", "C", "C", "C", "C", "C", "C", "C", "C", "C", "C", "C", "C", "C", "C", "C", "C", "C", "C", "C", "C", "C", "C", "C", "C", "C", "C", "C", "C", "C", "C", "C", "C", "C", "C", "C", "C", "C", "C", "C", "C", "C", "C", "C", "C", "C", "C", "C", "C", "C", "C", "C", "C", "C", "C", "O", "O", "O", "O", "O", "O", "O", "O", "O", "O", "Cr", "Cr", "Cr", "Cr", "Cr", "Cr", "Cr", "Cr", "Cr", "Cr", "Cr", "Cr", "Cr", "Cr", "Cr", "Cr", "Cr", "Cr", "Cr", "Cr", "Cr", "Cr", "Cr", "Cr", "Cr", "Cr", "Cr", "Cr", "Cr", "Cr", "Cr", "Cr", "Cr", "Cr", "Cr", "Cr", "Cr", "Cr", "Cr", "Cr", "Cr", "Cr", "Cr", "Cr", "Cr", "Cr", "Cr", "Cr", "Cr", "Cr"], "cartesian_positions_angstrom": [[-3.672, -5.545, -13.272], [-1.154, -5.545, -13.272], [-2.315, -9.946, -13.276], [-4.832, -9.946, -13.276], [-3.049, -7.768, -13.252], [-5.567, -7.768, -13.252], [-0.264, -1.197, -13.246], [-2.782, -1.197, -13.246], [-1.939, -3.371, -13.217], [-4.457, -3.371, -13.217], [-1.251, -2.166, -11.198], [-2.622, -4.364, -11.199], [-3.768, -2.166, -11.198], [-5.14, -4.364, -11.198], [-6.208, -10.877, -11.187], [-3.69, -10.877, -11.188], [-4.956, -8.676, -11.172], [-2.438, -8.676, -11.174], [-3.868, -6.505, -11.159], [-1.35, -6.505, -11.159], [-5.016, -1.449, -9.9], [-1.314, -3.631, -9.894], [-2.501, -1.447, -9.901], [-3.83, -3.629, -9.891], [-4.968, -10.174, -9.891], [-2.452, -10.17, -9.889], [-2.579, -5.814, -9.871], [-3.723, -7.996, -9.87], [-5.098, -5.813, -9.866], [-1.212, -7.996, -9.87], [-5.032, -1.445, -8.471], [-3.808, -3.638, -8.462], [-1.278, -3.634, -8.468], [-5.007, -10.176, -8.466], [-2.519, -1.456, -8.473], [-2.49, -10.173, -8.461], [-3.753, -7.993, -8.453], [-2.531, -5.816, -8.454], [-5.052, -5.815, -8.446], [-1.239, -7.999, -8.453], [-2.533, -2.911, -7.971], [-1.258, -0.728, -7.968], [-3.77, -0.727, -7.966], [-5.054, -2.897, -7.967], [-1.235, -9.451, -7.954], [-3.784, -5.093, -7.952], [-3.759, -9.446, -7.954], [-5.024, -7.273, -7.948], [-2.502, -7.267, -7.954], [-1.272, -5.086, -7.949], [-3.773, -0.734, -6.423], [-1.261, -0.726, -6.423], [-2.53, -2.913, -6.422], [-2.518, -7.267, -6.417], [-5.054, -2.901, -6.426], [-1.252, -9.453, -6.413], [-5.045, -7.27, -6.408], [-3.791, -5.085, -6.412], [-3.771, -9.454, -6.414], [-1.268, -5.085, -6.408], [-1.273, -2.176, -5.91], [-5.032, -0.006, -5.908], [-3.788, -2.187, -5.912], [-5.031, -8.726, -5.904], [-3.782, -6.544, -5.906], [-2.516, -8.72, -5.906], [-2.518, -0.002, -5.901], [-5.043, -4.351, -5.905], [-1.268, -6.54, -5.898], [-2.529, -4.366, -5.903], [-1.256, -2.174, -4.367], [-5.042, -8.728, -4.364], [-3.784, -6.538, -4.365], [-6.296, -10.896, -4.362], [-3.781, -2.179, -4.367], [-1.269, -6.537, -4.363], [-2.522, -8.725, -4.362], [-2.517, -0.003, -4.358], [-5.043, -4.36, -4.363], [-2.523, -4.364, -4.361], [-5.036, -1.449, -3.848], [-2.518, -1.458, -3.854], [-5.032, -10.18, -3.844], [-1.264, -7.991, -3.851], [-2.522, -10.174, -3.847], [-3.784, -7.994, -3.85], [-5.046, -5.815, -3.85], [-2.527, -5.821, -3.844], [-3.783, -3.631, -3.848], [-1.263, -3.626, -3.85], [-5.036, -1.454, -2.313], [-2.518, -1.454, -2.313], [-5.036, -10.175, -2.313], [-1.259, -7.995, -2.313], [-2.518, -10.175, -2.313], [-3.777, -7.995, -2.313], [-5.036, -5.814, -2.313], [-2.518, -5.814, -2.313], [-3.777, -3.634, -2.313], [-1.259, -3.634, -2.313], [-3.777, -0.727, -1.799], [-1.259, -0.727, -1.799], [-3.777, -9.448, -1.799], [-5.036, -7.268, -1.799], [-1.259, -9.448, -1.799], [-2.518, -7.268, -1.799], [-3.777, -5.088, -1.799], [-1.259, -5.088, -1.799], [-2.518, -2.907, -1.799], [-5.036, -2.907, -1.799], [-3.777, -0.727, -0.257], [-1.259, -0.727, -0.257], [-3.777, -9.448, -0.257], [-5.036, -7.268, -0.257], [-1.259, -9.448, -0.257], [-2.518, -7.268, -0.257], [-3.777, -5.088, -0.257], [-1.259, -5.088, -0.257], [-2.518, -2.907, -0.257], [-5.036, -2.907, -0.257], [-3.777, -10.902, 0.257], [-1.259, -10.902, 0.257], [-2.518, -8.722, 0.257], [-3.777, -6.541, 0.257], [-5.036, -8.722, 0.257], [-1.259, -6.541, 0.257], [-2.518, -4.361, 0.257], [-5.036, -4.361, 0.257], [-1.259, -2.18, 0.257], [-3.777, -2.18, 0.257], [-3.777, -10.902, 1.799], [-1.259, -10.902, 1.799], [-2.518, -8.722, 1.799], [-3.777, -6.541, 1.799], [-5.036, -8.722, 1.799], [-1.259, -6.541, 1.799], [-2.518, -4.361, 1.799], [-5.036, -4.361, 1.799], [-1.259, -2.18, 1.799], [-3.777, -2.18, 1.799], [-2.518, -10.175, 2.313], [-5.036, -10.175, 2.313], [-1.259, -7.995, 2.313], [-2.518, -5.814, 2.313], [-3.777, -7.995, 2.313], [-5.036, -5.814, 2.313], [-1.259, -3.634, 2.313], [-3.777, -3.634, 2.313], [-5.036, -1.454, 2.313], [-2.518, -1.454, 2.313], [-2.516, -10.176, 3.851], [-5.033, -10.172, 3.85], [-1.264, -7.993, 3.851], [-2.516, -5.817, 3.851], [-3.781, -7.994, 3.849], [-5.032, -5.812, 3.849], [-1.258, -3.638, 3.849], [-3.78, -3.635, 3.853], [-5.036, -1.453, 3.849], [-2.52, -1.453, 3.851], [-5.041, -2.906, 4.363], [-1.258, -9.446, 4.364], [-1.257, -5.088, 4.362], [-3.779, -0.725, 4.362], [-2.515, -2.91, 4.358], [-2.526, -7.269, 4.364], [-5.039, -7.265, 4.36], [-3.773, -5.09, 4.37], [-3.774, -9.447, 4.36], [-1.259, -0.728, 4.364], [-5.033, -2.904, 5.904], [-3.774, -0.73, 5.901], [-1.26, -9.448, 5.904], [-1.254, -5.082, 5.903], [-2.511, -7.275, 5.902], [-3.783, -5.088, 5.908], [-5.032, -7.265, 5.901], [-3.776, -9.452, 5.898], [-1.26, -0.726, 5.904], [-2.52, -2.909, 5.898], [-5.032, -0.002, 6.408], [-5.033, -8.721, 6.41], [-2.523, -8.725, 6.41], [-3.768, -6.543, 6.406], [-2.52, -0.002, 6.416], [-2.52, -4.362, 6.413], [-3.773, -2.18, 6.419], [-1.261, -2.183, 6.411], [-1.26, -6.537, 6.411], [-5.033, -4.354, 6.421], [-6.293, -10.898, 7.949], [-5.042, -8.724, 7.949], [-2.519, -8.727, 7.949], [-3.783, -6.544, 7.947], [-2.514, -0.006, 7.955], [-3.771, -2.184, 7.959], [-1.254, -2.185, 7.953], [-2.519, -4.371, 7.956], [-1.258, -6.542, 7.952], [-5.038, -4.362, 7.962], [-2.519, -10.178, 8.457], [-5.033, -10.178, 8.458], [-3.783, -7.998, 8.452], [-2.522, -5.824, 8.461], [-1.268, -7.994, 8.456], [-5.037, -5.814, 8.464], [-5.029, -1.452, 8.454], [-1.261, -3.636, 8.463], [-2.508, -1.46, 8.461], [-3.773, -3.638, 8.464], [-2.518, -10.186, 9.998], [-5.04, -10.178, 10.001], [-3.794, -7.999, 9.999], [-1.269, -8.0, 10.0], [-2.53, -5.824, 10.011], [-5.04, -5.816, 10.011], [-5.025, -1.456, 10.002], [-1.254, -3.643, 10.014], [-2.512, -1.461, 10.009], [-3.774, -3.635, 10.016], [-1.269, -9.451, 10.496], [-3.781, -9.453, 10.494], [-2.538, -7.28, 10.505], [-3.761, -0.729, 10.504], [-5.058, -7.269, 10.506], [-1.244, -0.736, 10.504], [-1.268, -5.097, 10.514], [-3.784, -5.089, 10.516], [-5.027, -2.908, 10.516], [-2.502, -2.914, 10.516], [-1.275, -9.459, 11.915], [-3.792, -9.458, 11.914], [-3.702, -0.737, 11.926], [-1.188, -0.739, 11.926], [-2.584, -7.281, 11.932], [-5.098, -7.278, 11.932], [-1.29, -5.099, 11.945], [-3.813, -5.099, 11.946], [-4.998, -2.92, 11.946], [-2.479, -2.918, 11.946], [-2.555, -8.781, 13.215], [-5.073, -8.78, 13.214], [-3.658, -10.922, 13.222], [-6.176, -10.922, 13.221], [-3.866, -6.575, 13.232], [-1.349, -6.575, 13.231], [-5.074, -4.383, 13.246], [-2.556, -4.383, 13.245], [-1.179, -2.188, 13.252], [-3.697, -2.188, 13.252], [-1.951, -3.191, 15.273], [-4.469, -3.19, 15.273], [-0.254, -1.01, 15.298], [-2.772, -1.01, 15.298], [-1.125, -5.358, 15.311], [-3.643, -5.357, 15.311], [-2.872, -7.518, 15.328], [-5.389, -7.518, 15.328], [-4.689, -9.711, 15.337], [-2.172, -9.711, 15.337], [-4.548, -6.445, 17.328], [-5.323, -4.264, 17.307], [-2.031, -6.445, 17.328], [-2.806, -4.264, 17.307], [-3.581, -2.087, 17.303], [-5.588, -10.808, 17.33], [-1.064, -2.087, 17.303], [-3.07, -10.808, 17.33], [-3.801, -8.623, 17.342], [-1.283, -8.623, 17.342], [-3.686, -5.357, 19.348], [-4.451, -3.178, 19.334], [-1.169, -5.357, 19.348], [-1.934, -3.178, 19.334], [-2.685, -0.998, 19.336], [-4.69, -9.719, 19.353], [-0.168, -0.998, 19.336], [-2.173, -9.719, 19.353], [-2.925, -7.537, 19.36], [-5.443, -7.537, 19.36], [-2.824, -4.272, 21.368], [-3.586, -2.09, 21.355], [-5.341, -4.272, 21.368], [-1.068, -2.09, 21.355], [-3.043, -10.811, 21.357], [-3.791, -8.627, 21.379], [-5.561, -10.811, 21.357], [-1.273, -8.627, 21.379], [-2.043, -6.449, 21.389], [-4.561, -6.449, 21.389]]}, "structure_relaxed_in_r2scan": {"lattice_angstrom": [[-5.035, 0.0, 0.0], [-1.259, -10.902, 0.0], [-0.867, -4.065, 36.841]], "species": ["Cr", "Cr", "Cr", "Cr", "Cr", "Cr", "Cr", "Cr", "Cr", "Cr", "Cr", "Cr", "Cr", "Cr", "Cr", "Cr", "Cr", "Cr", "Cr", "Cr", "O", "O", "O", "O", "O", "O", "O", "O", "O", "O", "C", "C", "C", "C", "C", "C", "C", "C", "C", "C", "C", "C", "C", "C", "C", "C", "C", "C", "C", "C", "C", "C", "C", "C", "C", "C", "C", "C", "C", "C", "C", "C", "C", "C", "C", "C", "C", "C", "C", "C", "C", "C", "C", "C", "C", "C", "C", "C", "C", "C", "C", "C", "C", "C", "C", "C", "C", "C", "C", "C", "C", "C", "C", "C", "C", "C", "C", "C", "C", "C", "C", "C", "C", "C", "C", "C", "C", "C", "C", "C", "C", "C", "C", "C", "C", "C", "C", "C", "C", "C", "C", "C", "C", "C", "C", "C", "C", "C", "C", "C", "C", "C", "C", "C", "C", "C", "C", "C", "C", "C", "C", "C", "C", "C", "C", "C", "C", "C", "C", "C", "C", "C", "C", "C", "C", "C", "C", "C", "C", "C", "C", "C", "C", "C", "C", "C", "C", "C", "C", "C", "C", "C", "C", "C", "C", "C", "C", "C", "C", "C", "C", "C", "C", "C", "C", "C", "C", "C", "C", "C", "C", "C", "C", "C", "C", "C", "C", "C", "C", "C", "C", "C", "C", "C", "C", "C", "C", "C", "C", "C", "C", "C", "C", "C", "C", "C", "C", "C", "C", "C", "C", "C", "C", "C", "C", "C", "C", "C", "C", "C", "O", "O", "O", "O", "O", "O", "O", "O", "O", "O", "Cr", "Cr", "Cr", "Cr", "Cr", "Cr", "Cr", "Cr", "Cr", "Cr", "Cr", "Cr", "Cr", "Cr", "Cr", "Cr", "Cr", "Cr", "Cr", "Cr", "Cr", "Cr", "Cr", "Cr", "Cr", "Cr", "Cr", "Cr", "Cr", "Cr", "Cr", "Cr", "Cr", "Cr", "Cr", "Cr", "Cr", "Cr", "Cr", "Cr", "Cr", "Cr", "Cr", "Cr", "Cr", "Cr", "Cr", "Cr", "Cr", "Cr"], "cartesian_positions_angstrom": [[-3.773, -5.586, -13.342], [-1.256, -5.586, -13.342], [-2.38, -9.971, -13.347], [-4.898, -9.971, -13.346], [-3.117, -7.806, -13.317], [-5.635, -7.806, -13.317], [-0.325, -1.218, -13.322], [-2.843, -1.218, -13.322], [-2.007, -3.397, -13.321], [-4.525, -3.397, -13.321], [-1.281, -2.165, -11.235], [-2.62, -4.377, -11.224], [-3.799, -2.165, -11.235], [-5.138, -4.377, -11.224], [-6.245, -10.876, -11.213], [-3.727, -10.876, -11.213], [-4.979, -8.684, -11.181], [-2.461, -8.684, -11.181], [-3.828, -6.504, -11.177], [-1.31, -6.504, -11.177], [-5.038, -1.446, -9.898], [-1.317, -3.633, -9.892], [-2.52, -1.445, -9.898], [-3.835, -3.634, -9.892], [-4.989, -10.168, -9.882], [-2.471, -10.168, -9.881], [-2.56, -5.816, -9.865], [-3.733, -7.995, -9.86], [-5.078, -5.816, -9.865], [-1.216, -7.994, -9.86], [-5.034, -1.45, -8.496], [-3.793, -3.635, -8.494], [-1.275, -3.634, -8.494], [-5.02, -10.174, -8.485], [-2.516, -1.452, -8.496], [-2.501, -10.173, -8.484], [-3.767, -7.997, -8.47], [-2.531, -5.816, -8.472], [-5.048, -5.815, -8.472], [-1.248, -7.996, -8.47], [-2.527, -2.907, -7.98], [-1.254, -0.725, -7.978], [-3.772, -0.726, -7.977], [-5.044, -2.906, -7.982], [-1.247, -9.449, -7.963], [-3.787, -5.087, -7.964], [-3.766, -9.45, -7.964], [-5.032, -7.268, -7.957], [-2.515, -7.269, -7.957], [-1.27, -5.087, -7.966], [-3.772, -0.73, -6.429], [-1.258, -0.726, -6.43], [-2.522, -2.909, -6.431], [-2.516, -7.269, -6.418], [-5.042, -2.904, -6.432], [-1.252, -9.452, -6.42], [-5.034, -7.268, -6.418], [-3.782, -5.084, -6.421], [-3.77, -9.449, -6.421], [-1.262, -5.086, -6.423], [-1.263, -2.179, -5.916], [-5.031, -0.004, -5.913], [-3.779, -2.182, -5.916], [-5.032, -8.723, -5.906], [-3.777, -6.54, -5.908], [-2.512, -8.723, -5.906], [-2.515, -0.0, -5.91], [-5.04, -4.356, -5.91], [-1.26, -6.54, -5.905], [-2.521, -4.361, -5.909], [-1.26, -2.18, -4.372], [-5.032, -8.723, -4.367], [-3.776, -6.539, -4.368], [-6.293, -10.904, -4.37], [-3.778, -2.181, -4.372], [-1.259, -6.542, -4.365], [-2.516, -8.721, -4.366], [-2.516, -0.002, -4.367], [-5.038, -4.36, -4.368], [-2.52, -4.358, -4.368], [-5.036, -1.454, -3.856], [-2.519, -1.456, -3.856], [-5.034, -10.177, -3.855], [-1.256, -7.997, -3.853], [-2.515, -10.175, -3.855], [-3.775, -7.993, -3.853], [-5.036, -5.815, -3.853], [-2.518, -5.813, -3.854], [-3.779, -3.633, -3.855], [-1.26, -3.632, -3.855], [-5.036, -1.454, -2.313], [-2.518, -1.454, -2.313], [-5.036, -10.175, -2.313], [-1.259, -7.995, -2.313], [-2.518, -10.175, -2.313], [-3.777, -7.995, -2.313], [-5.036, -5.814, -2.313], [-2.518, -5.814, -2.313], [-3.777, -3.634, -2.313], [-1.259, -3.634, -2.313], [-3.777, -0.727, -1.799], [-1.259, -0.727, -1.799], [-3.777, -9.448, -1.799], [-5.036, -7.268, -1.799], [-1.259, -9.448, -1.799], [-2.518, -7.268, -1.799], [-3.777, -5.088, -1.799], [-1.259, -5.088, -1.799], [-2.518, -2.907, -1.799], [-5.036, -2.907, -1.799], [-3.777, -0.727, -0.257], [-1.259, -0.727, -0.257], [-3.777, -9.448, -0.257], [-5.036, -7.268, -0.257], [-1.259, -9.448, -0.257], [-2.518, -7.268, -0.257], [-3.777, -5.088, -0.257], [-1.259, -5.088, -0.257], [-2.518, -2.907, -0.257], [-5.036, -2.907, -0.257], [-3.777, -10.902, 0.257], [-1.259, -10.902, 0.257], [-2.518, -8.722, 0.257], [-3.777, -6.541, 0.257], [-5.036, -8.722, 0.257], [-1.259, -6.541, 0.257], [-2.518, -4.361, 0.257], [-5.036, -4.361, 0.257], [-1.259, -2.18, 0.257], [-3.777, -2.18, 0.257], [-3.777, -10.902, 1.799], [-1.259, -10.902, 1.799], [-2.518, -8.722, 1.799], [-3.777, -6.541, 1.799], [-5.036, -8.722, 1.799], [-1.259, -6.541, 1.799], [-2.518, -4.361, 1.799], [-5.036, -4.361, 1.799], [-1.259, -2.18, 1.799], [-3.777, -2.18, 1.799], [-2.518, -10.175, 2.313], [-5.036, -10.175, 2.313], [-1.259, -7.995, 2.313], [-2.518, -5.814, 2.313], [-3.777, -7.995, 2.313], [-5.036, -5.814, 2.313], [-1.259, -3.634, 2.313], [-3.777, -3.634, 2.313], [-5.036, -1.454, 2.313], [-2.518, -1.454, 2.313], [-2.516, -10.177, 3.854], [-5.036, -10.177, 3.854], [-1.26, -7.994, 3.854], [-2.518, -5.815, 3.855], [-3.777, -7.995, 3.854], [-5.035, -5.814, 3.854], [-1.26, -3.633, 3.855], [-3.777, -3.634, 3.855], [-5.037, -1.455, 3.854], [-2.518, -1.455, 3.854], [-5.035, -2.908, 4.369], [-1.259, -9.448, 4.367], [-1.258, -5.087, 4.367], [-3.778, -0.729, 4.367], [-2.518, -2.907, 4.371], [-2.519, -7.268, 4.37], [-5.036, -7.268, 4.367], [-3.776, -5.087, 4.368], [-3.776, -9.45, 4.365], [-1.26, -0.729, 4.368], [-5.035, -2.91, 5.912], [-3.775, -0.728, 5.909], [-1.26, -9.452, 5.908], [-1.26, -5.088, 5.909], [-2.516, -7.268, 5.911], [-3.777, -5.088, 5.911], [-5.035, -7.266, 5.908], [-3.778, -9.447, 5.906], [-1.261, -0.727, 5.91], [-2.517, -2.909, 5.913], [-5.036, -0.004, 6.422], [-5.039, -8.721, 6.419], [-2.519, -8.723, 6.421], [-3.776, -6.54, 6.423], [-2.519, 0.001, 6.423], [-2.518, -4.362, 6.428], [-3.776, -2.182, 6.424], [-1.257, -2.181, 6.424], [-1.258, -6.54, 6.426], [-5.036, -4.363, 6.427], [-6.294, -10.905, 7.962], [-5.038, -8.726, 7.958], [-2.522, -8.722, 7.961], [-3.778, -6.54, 7.964], [-2.516, -0.002, 7.963], [-3.772, -2.182, 7.967], [-1.256, -2.182, 7.967], [-2.519, -4.357, 7.971], [-1.262, -6.543, 7.967], [-5.035, -4.359, 7.97], [-2.518, -10.177, 8.476], [-5.037, -10.18, 8.476], [-3.784, -7.994, 8.473], [-2.52, -5.811, 8.479], [-1.263, -7.998, 8.474], [-5.038, -5.814, 8.48], [-5.03, -1.457, 8.481], [-1.256, -3.634, 8.488], [-2.512, -1.456, 8.484], [-3.776, -3.632, 8.489], [-2.516, -10.176, 10.016], [-5.034, -10.176, 10.016], [-3.786, -7.993, 10.013], [-1.269, -7.992, 10.014], [-2.525, -5.815, 10.025], [-5.044, -5.815, 10.026], [-5.022, -1.455, 10.027], [-1.255, -3.637, 10.036], [-2.505, -1.455, 10.03], [-3.773, -3.637, 10.038], [-1.262, -9.446, 10.522], [-3.78, -9.446, 10.522], [-2.534, -7.268, 10.534], [-3.758, -0.727, 10.54], [-5.051, -7.268, 10.534], [-1.239, -0.727, 10.539], [-1.267, -5.092, 10.548], [-3.785, -5.093, 10.547], [-5.026, -2.908, 10.551], [-2.508, -2.909, 10.551], [-1.281, -9.447, 11.912], [-3.799, -9.447, 11.912], [-3.707, -0.726, 11.936], [-1.189, -0.726, 11.936], [-2.567, -7.273, 11.927], [-5.085, -7.273, 11.926], [-1.277, -5.098, 11.948], [-3.795, -5.098, 11.948], [-5.002, -2.912, 11.95], [-2.485, -2.912, 11.951], [-2.554, -8.769, 13.226], [-5.072, -8.769, 13.226], [-3.671, -10.903, 13.254], [-6.189, -10.903, 13.254], [-3.831, -6.57, 13.255], [-1.313, -6.57, 13.255], [-5.043, -4.379, 13.282], [-2.526, -4.38, 13.282], [-1.198, -2.189, 13.288], [-3.716, -2.189, 13.288], [-1.945, -3.153, 15.372], [-4.463, -3.153, 15.372], [-0.235, -0.966, 15.384], [-2.752, -0.966, 15.384], [-1.12, -5.318, 15.386], [-3.638, -5.318, 15.386], [-2.857, -7.468, 15.399], [-5.375, -7.468, 15.399], [-4.683, -9.657, 15.391], [-2.165, -9.657, 15.391], [-4.553, -6.401, 17.431], [-5.325, -4.22, 17.42], [-2.036, -6.401, 17.431], [-2.808, -4.22, 17.42], [-3.582, -2.038, 17.414], [-5.584, -10.762, 17.417], [-1.064, -2.038, 17.414], [-3.066, -10.762, 17.416], [-3.797, -8.581, 17.439], [-1.279, -8.581, 17.439], [-3.682, -5.307, 19.452], [-4.452, -3.124, 19.437], [-1.164, -5.307, 19.452], [-1.934, -3.124, 19.437], [-2.69, -0.943, 19.44], [-4.686, -9.671, 19.453], [-0.172, -0.943, 19.44], [-2.168, -9.671, 19.453], [-2.919, -7.491, 19.46], [-5.437, -7.491, 19.46], [-2.813, -4.213, 21.467], [-3.577, -2.031, 21.461], [-5.331, -4.213, 21.467], [-1.06, -2.031, 21.461], [-3.052, -10.755, 21.473], [-3.789, -8.574, 21.48], [-5.57, -10.755, 21.473], [-1.271, -8.574, 21.48], [-2.038, -6.394, 21.484], [-4.555, -6.394, 21.484]]}}], "run_times": ["structure search with the learned potential PET-MAD, 2 runs (270 to 290 atoms): 1,636 to 2,879 s each on 16 vCPUs (AMD EPYC).", "r²SCAN relaxation in our DFT code (290 atoms): 1,947 s on 16 vCPUs (AMD EPYC).", "r²SCAN single point in our DFT code (290 atoms): 6,488 s on 16 vCPUs (AMD EPYC)."]}